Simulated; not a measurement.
{"formula": "Y2Pt2Ga", "space_group": "C2/c", "property": "Bader charges", "method": {"name": "r²SCAN, with Bader's analysis of the density", "program": "our DFT code", "known_error": "In our tests on over 100 crystals, our DFT code's and VASP's mean charges of an element differed by 0.01 e in the median, and by about 0.3 e at most, in perchlorates, where our DFT code's match a calculation with all the electrons."}, "notes": ["A Bader charge is not an oxidation state: in a salt it's usually smaller, and in an alloy it also counts how the atoms share the space.", "Our own script averages the atoms' charges, and gives any maximum of the density on a bond between two like atoms of a non-metal or metalloid to those atoms.", "Electrons between the atoms, as in an electride, count as an atom's unless the density has a maximum there.", "The values leave out spin–orbit coupling."], "values": {"mean_charges_e": {"Y": 1.71, "Pt": -1.61, "Ga": -0.2}, "mean_basin_volumes_Å3": {"Y": 15.5, "Pt": 26.1, "Ga": 19.4}}, "structure": {"cell": {"a": 9.758, "b": 5.52, "c": 7.879, "beta": 104.55}, "sites": [["Y", "8f", 0.1511, 0.1434, 0.1513], ["Pt", "8f", 0.1304, 0.3686, 0.4996], ["Ga", "4e", 0, 0.6652, 0.25]], "relaxed_in": "r²SCAN", "starting_structure": "a calculated one from the Alexandria database"}, "ground_state": {"method": "r²SCAN", "program": "our DFT code", "energy_above_hull_meV_per_atom": 66, "magnetic_order": "none"}, "run_times": {"this_property": ["Our DFT code, r²SCAN single point with Bader charges (10 atoms, 450 k-points): 17 s on 16 vCPUs (AMD EPYC)."]}}